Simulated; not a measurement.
{"formula": "CaRhGa5", "space_group": "P4/mmm", "property": "optical response and colour of a metal", "method": {"name": "r²SCAN", "program": "dft", "known_error": "In our tests on 21 metals, its reflectance near 633 nm missed the measured one by 4 percentage points in the median, but by 19 to 28 in copper, TiN and AuAl₂, and in an earlier test by 38 in VN."}, "notes": ["The spectrum is that of independent particles, without local fields or spin–orbit coupling. The free electrons' damping isn't calculated, but taken as 0.1 eV. The transitions between bands are smeared by 0.1 eV, and their lifetimes, which would smooth peaks and dips, are left out.", "A reflectance is a flat surface's at normal incidence, and the colour is that of its mirror reflection in daylight. They and ε are means over polarisations. The film is free-standing and has that mean ε, and the sunlight is AM1.5G. The sphere is far smaller than the wavelength, and a value for a range is a mean over photon energy. The dip is the lowest clear local minimum from 390 to 750 nm, and its place is only rough.", "The lowest plasmon is taken as the first energy at which ε₁ rises through zero with an ε₂ under 2, or under 5 if that zero is sharp. The strongest peak of energy loss can lie far higher. Over 8 eV ε₁ often grazes zero, so the plasmon can be many eV wide, and another zero could have counted. Its energy hasn't been tested against measurement."], "structure": {"cell": {"a": 4.319, "c": 6.814}, "sites": [["Ca", "1a", 0, 0, 0], ["Rh", "1b", 0, 0, 0.5], ["Ga", "1c", 0.5, 0.5, 0], ["Ga", "4i", 0, 0.5, 0.3033]], "relaxed_in": "r²SCAN", "starting_structure": "a calculated one from the Alexandria database"}, "values": {"unscreened_plasma_energy_of_free_electrons_eV": 5.32, "least_unscreened_plasma_energy_over_polarisations_eV": 5.08, "polarisation_of_plasmon_and_onset": "none, as they are those of the mean ε", "lowest_plasmon_eV": 14.09, "interband_onset_eV": null, "reflectance_percent": {"450 nm": 61, "550 nm": 64, "633 nm": 67, "650 nm": 67}, "permittivity_at_633_nm": {"ε1": -11, "ε2": 29}, "dip_in_reflectance": {"wavelength_nm": 480, "reflectance_percent": 59}, "interband_ε2": {"0.5 eV": 36, "0.75 eV": 33, "1 eV": 36, "1.25 eV": 36, "1.5 eV": 37, "2 eV": 27, "3 eV": 13, "5 eV": 6.3}, "plasmonic_quality_−ε1/ε2_at_633_nm": 0.39, "colour_CIELAB": {"L*": 84, "a*": 2, "b*": 3, "C*": 3}, "sunlight_absorbed_by_an_opaque_piece_percent": 34, "daylight_through_a_10_nm_film_percent": 19, "width_of_hyperbolic_range_eV": 0.0, "absorption_of_a_small_sphere_in_water_um2_per_um3": {"400 to 700 nm": 13, "700 to 1350 nm": 3.9}, "mean_interband_ε2_from_800_to_2500_nm": 35}, "ground_state": {"method": "r²SCAN", "program": "dft", "energy_above_hull_meV_per_atom": 66, "magnetic_order": "none"}, "notes_on_the_results": {"notes": ["The free electrons' plasma energy is 5.32 eV (5.4 across c and 5.1 along c). With the transitions between bands, the lowest plasmon lies at 14.09 eV, where the mean ε₁ rises through zero and ε₂, with the free electrons' part, is 0.48.", "The mean ε₂ of the transitions between bands is already over 1 at 0.3 eV, the lowest energy that is looked at, so no onset is given. A clear window, in which it stays under 1 just above the plasmon, is looked for only where the plasmon lies under 5 eV.", "The absorption of a small sphere of it in water has no strong, clear peak between 0.5 and 5 eV, but rises to 90 μm² per μm³ by 5 eV. The sphere's plasmon needs ε₁ near −3.5 and a small ε₂.", "From 0.99 eV to 1.76 eV, ε₁ is negative for one polarisation and positive for another. But to count as hyperbolic it has to be larger in size than ε₂ in both, and no such range is 0.05 eV wide. Within that stretch it comes nearest at 1.46 eV, where ε is −11 + 40i across c and 9.5 + 36i along c."]}, "run_times": {"this_property": ["r²SCAN single point with independent-particle optics (7 atoms, 490 k-points, 245-point k-mesh for the optics, 96 bands, k·p interpolation between the k-points): 55 s on 4 vCPUs (AMD EPYC)."]}}